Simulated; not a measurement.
{"formula": "CoRh5Ga4", "space_group": "P4/mmm", "property": "magnetic ground state among collinear orders", "method": {"name": "r²SCAN", "program": "dft", "known_error": "On metals of V to Ni other than oxides and halides in our tests, it told rightly whether a magnet has a net moment or is an antiferromagnet in 82 of 96, made strong magnets' net moments 14% too large on average, and gave moments to 13 of 22 that have no magnetic order. Its competing phases and elements may have used any of our builds. Put on one zero, their energies agreed within 0.13 meV per atom in nine of ten, but about one magnetic run in fifty ended in another state."}, "notes": ["The moments are spins alone, and a site's is that within a sphere whose radius is about 0.4 of its atom's shortest bond.", "r²SCAN puts the magnetic metals Cr, Fe and Co too low in energy beside many of their compounds, so one that has been made can seem unstable, most of all where that element is among its competing phases.", "Plain r²SCAN's moments in the antiferromagnetic metals that we tested were about right where the measured ones are large, but 1 to 2 μB too high where those are about 2 μB or less. Plain r²SCAN also gives moments, small or large, to many metals that have no magnetic order."], "caution": "Some of these results are doubtful; see the notes after them.", "structure": {"cell": {"a": 2.998, "c": 14.923}, "sites": [["Co", "1a", 0, 0, 0], ["Rh", "1d", 0.5, 0.5, 0.5], ["Rh", "2h", 0.5, 0.5, 0.101], ["Rh", "2h", 0.5, 0.5, 0.3005], ["Ga", "2g", 0, 0, 0.1947], ["Ga", "2g", 0, 0, 0.3987]], "relaxed_in": "r²SCAN", "starting_structure": "a calculated one from the Alexandria database"}, "values": {"magnetic_order": "antiferromagnetic", "kind_of_order_is_decided_in_this_method": false, "net_moment_μB_per_formula_unit": 0.0, "site_moments_μB": {"Co": [2.29, -2.29]}, "list_of_orders": [{"order": "parallel spins", "energy_meV_per_magnetic_atom": 0}, {"order": "the ground state's order (spins opposed in all of the Co–Co pairs at 2.98 Å and none at 15.06 Å)", "energy_meV_per_magnetic_atom": 5.2}, {"order": "spins opposed in all of the Co–Co pairs at 2.98 Å and half at 15.06 Å", "energy_meV_per_magnetic_atom": 6.1}, {"order": "spins opposed in all of the Co–Co pairs at 2.98 Å and all at 15.06 Å", "energy_meV_per_magnetic_atom": 8.6}]}, "ground_state": {"method": "r²SCAN", "program": "dft", "energy_above_hull_meV_per_atom": 35}, "notes_on_the_results": {"notes": ["By their coarse meshes of k-points, the list's energies can be several meV off.", "The magnetic order is undecided, since the lowest states are too close to rank with confidence. One of them has a net moment of 2.9 μB per formula unit, and the values are for another. Spins are opposed in all of the Co–Co pairs at 3.00 Å and in none at 4.24 Å. The spins form alternating (110) layers, 2.1 Å apart.", "This is the lowest state found from ten collinear starts. The list's distances and energies, per Co, are from rougher runs with fewer k-points, on the structure relaxed from parallel spins. With the two compared states relaxed and with the full k-points, this state lies 0.3 meV per Co below parallel spins. The list leaves out further states, from +13.9 up."]}}